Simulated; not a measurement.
{"formula": "KCuF3", "space_group": "I4/mcm", "property": "electric field gradients and quadrupole couplings", "method": {"name": "r²SCAN+U (U = 3 eV on Cu)", "program": "dft", "known_error": "In our tests on 74 crystals, none a known magnet or with a U, 83 quadrupole couplings lay typically 10% from the measured ones, but small ones can be far off, and in four salts with nearly degenerate d orbitals Fe's Mössbauer splittings were mostly 1.6 to 3 times too large."}, "notes": ["The gradients are for atoms at rest. Vzz is the tensor's principal value of largest size. A coupling is the size of eQVzz/h, for the isotope's tabulated quadrupole moment Q (Stone, IAEA, INDC(NDS)-0833, 2021). A site's number counts its element's sites in the structure's order.", "The gradients are those of the magnetic state, whose order, uneven filling of the orbitals or slight distortion can give a site a gradient or an asymmetry that the structure's symmetry forbids. Where it makes a site's atoms differ, the largest is given. An NQR line leaves out the hyperfine field of that order, which would split it.", "The remaining notes are on the crystal's structure and ground state.", "In our tests on five chlorides and bromides, the gap in r²SCAN with a U was up to 1.5 eV too narrow. We have tested no fluoride, whose gap may be several eV too narrow.", "r²SCAN+U can choose the wrong magnetic order, or give one to a crystal that really has none."], "caution": "The crystal's structure or ground state is in some doubt; see the notes after the results.", "structure": {"cell": {"a": 5.825, "c": 7.854}, "sites": [["K", "4a", 0, 0, 0.25], ["Cu", "4d", 0, 0.5, 0], ["F", "4b", 0, 0.5, 0.25], ["F", "8h", 0.2287, 0.7287, 0]], "relaxed_in": "r²SCAN+U (U = 3 eV on Cu)", "starting_structure": "a measured one from the Crystallography Open Database"}, "values": {"sites": {"K": {"Vzz_1e21_V_per_m2": -0.089, "asymmetry": 0.0, "isotope": "39K", "quadrupole_coupling_size_MHz": 0.129, "highest_NQR_line_MHz": 0.065}, "Cu": {"Vzz_1e21_V_per_m2": -21.9, "asymmetry": 0.55, "Vzz_axis": "at right angles to c", "isotope": "63Cu", "quadrupole_coupling_size_MHz": 116, "highest_NQR_line_MHz": 61.0}, "F1": {"Vzz_1e21_V_per_m2": 12.8, "asymmetry": 0.0}, "F2": {"Vzz_1e21_V_per_m2": 10.6, "asymmetry": 0.06}}}, "ground_state": {"method": "r²SCAN+U", "program": "dft", "energy_above_hull_meV_per_atom": 0, "magnetic_order": "antiferromagnetic"}, "notes_on_the_results": {"notes": ["By Löwdin's projections, Cu's d orbitals hold 9.17 electrons, and dxy + dx²−y² − (dxz + dyz)/2 − dz² is −0.72, with z along the axis of Vzz. These counts move charge from anions to cations, so they compare only between sites with like neighbours, and to about 0.03 electron. A positive imbalance makes Vzz more positive, but uneven p orbitals, which aren't counted, often outweigh it.", "The remaining notes are on the crystal's structure and ground state.", "The electrons with a U may settle in several states, and this is the lowest that a search found in this cell."]}, "run_times": {"this_property": ["r²SCAN+U single point with electric field gradients (20 atoms, 150 k-points, spin-polarised): 30 s on 16 vCPUs (AMD EPYC).", "r²SCAN+U single point (20 atoms, 150 k-points, spin-polarised): 21 s on 16 vCPUs (AMD EPYC).", "Together these used 14 vCPU-minutes."]}}